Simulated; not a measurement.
{"formula": "Pb4(BO3)2(SO4)", "space_group": "P2_1/c", "property": "relaxed structure and ground state", "method": {"name": "r²SCANh", "program": "dft", "in_general": "The crystal is relaxed with density functional theory in a plane-wave PAW code, using r²SCANh, a hybrid of r²SCAN with a tenth of exact exchange, with spin. DFT starts from a learned potential's guess (PET-MAD or PET-OMat) where that lies near the starting structure, and from the starting structure too where the guess goes far. A few collinear magnetic orders are tried wherever a moment survives, and the relaxation keeps the starting symmetry unless such an order lowers it. All this is at 0 K, for perfectly ordered crystals, without zero-point energy, spin–orbit coupling, a Hubbard U or long-range dispersion forces. Here r²SCAN relaxes each crystal first and searches its magnetic orders. r²SCANh then relaxes it again on a coarser k-mesh, and its energy is corrected to the usual mesh by the change that r²SCAN shows between the two. That leaves an error of about 2 meV per atom in an insulator, and up to 20 in a metal. Where both functionals give a crystal no moments and a gap of over 0.15 eV, and r²SCAN shows that the coarser mesh displaces its structure, that is corrected in the same way.", "caveats": ["Spin–orbit coupling, which is left out, may narrow this gap. In our tests on 186 insulators with lead, pooled over methods from PBE and r²SCAN to hybrids and G₀W₀, it took 0.3 eV off the gap in the median, and up to 1.4."]}, "values": {"volume_Å3_per_atom": 14.67, "density_g_per_cm3": 6.94, "formation_energy_eV_per_atom": -1.804, "band_gap_eV": 4.19, "least_direct_gap_eV": 4.33, "magnetic_order": "none"}, "structure": {"cell": {"a": 6.982, "b": 15.88, "c": 9.553, "beta": 109.63}, "sites": [["Pb", "4e", 0.0036, 0.1818, 0.4237], ["Pb", "4e", 0.1383, 0.0619, 0.7938], ["Pb", "4e", 0.3495, 0.0676, 0.2019], ["Pb", "4e", 0.4537, 0.6721, 0.9128], ["B", "4e", 0.2049, 0.2448, 0.2265], ["B", "4e", 0.2674, 0.5024, 1.0004], ["S", "4e", 0.2899, 0.6331, 0.5116], ["O", "4e", 0.0609, 0.2013, 0.7445], ["O", "4e", 0.0941, 0.5965, 0.5052], ["O", "4e", 0.1815, 0.5098, 0.8478], ["O", "4e", 0.2313, 0.0675, 0.5735], ["O", "4e", 0.2566, 0.2449, 0.101], ["O", "4e", 0.2836, 0.1827, 0.3331], ["O", "4e", 0.2983, 0.7239, 0.5521], ["O", "4e", 0.3194, 0.6248, 0.3664], ["O", "4e", 0.3922, 0.5662, 0.0765], ["O", "4e", 0.4568, 0.5905, 0.6295]], "relaxed_in": "r²SCANh", "starting_structure": "a measured one from the Crystallography Open Database", "before_relaxation": {"space_group": "P2_1/c", "cell": {"a": 6.936, "b": 15.878, "c": 9.605, "beta": 110.77}, "sites": [["Pb", "4e", 0.0065, 0.1779, 0.4249], ["Pb", "4e", 0.1447, 0.0603, 0.7964], ["Pb", "4e", 0.3497, 0.0714, 0.2047], ["Pb", "4e", 0.4379, 0.6756, 0.9053], ["B", "4e", 0.2041, 0.2479, 0.2257], ["B", "4e", 0.263, 0.5039, 0.9989], ["S", "4e", 0.2847, 0.6338, 0.512], ["O", "4e", 0.0576, 0.1973, 0.7388], ["O", "4e", 0.0853, 0.5986, 0.4966], ["O", "4e", 0.1791, 0.5066, 0.8438], ["O", "4e", 0.2309, 0.0648, 0.5754], ["O", "4e", 0.2607, 0.2471, 0.1042], ["O", "4e", 0.2796, 0.1848, 0.3329], ["O", "4e", 0.2956, 0.7232, 0.5596], ["O", "4e", 0.3177, 0.631, 0.369], ["O", "4e", 0.3844, 0.5701, 0.0724], ["O", "4e", 0.4489, 0.589, 0.6284]]}}, "measured": ["Measured at 294 K: a = 6.936 Å, b = 15.878 Å, c = 9.605 Å and β = 110.77° (Ruan et al., Journal of Solid State Chemistry, 2018; COD 1561146). The relaxed volume is 0.9% larger. In the measured cell, the relaxed fractional coordinates put every atom within 0.13 Å of its measured place."], "notes_on_the_results": {"notes": ["Relaxed Pb₄(BO₃)₂(SO₄): space group P2_1/c, 68 atoms in the primitive cell, 14.67 Å³ per atom, 6.94 g/cm³", "Neighbours: Pb1 has 6 O at 2.31 to 2.97 Å [1 more O at 3.06 Å]. Pb2 has 5 O (3 at 2.29 to 2.40 and 2 at 2.71 to 2.95 Å) [1 more O at 3.21 Å]. Pb3 has 6 O (3 at 2.27 to 2.43 and 3 at 2.76 to 2.98 Å) [1 more O at 3.10 Å]. Pb4 has 6 O at 2.43 to 3.01 Å [1 more O at 3.14 Å]. B1 and B2 have 3 O at 1.36 to 1.39 Å. S has 4 O (2 at 1.47, 1 at 1.48 and 1 at 1.49 Å). O1 has 1 B at 1.37 Å and 3 Pb (1 at 2.29, 1 at 2.65 and 1 at 2.97 Å). O2 and O8 have 1 S at 1.47 Å and 1 Pb at 2.76 to 2.95 Å (S–O–Pb 130 to 139°). O3 and O9 have 1 B at 1.37 to 1.38 Å and 2 Pb at 2.27 to 2.43 Å. O4 and O6 have 1 B at 1.38 to 1.39 Å and 3 Pb at 2.35 to 2.72 Å. O5 has 1 B at 1.36 Å and 3 Pb (1 at 2.31, 1 at 2.45 and 1 at 2.98 Å). O7 has 1 S at 1.49 Å and 2 Pb at 2.58 and 2.66 Å. O10 has 1 S at 1.48 Å and 3 Pb (1 at 2.71, 1 at 2.77 and 1 at 3.01 Å). The shortest Pb–B distance is 2.88 Å and Pb–Pb 3.58 Å.", "Formation energy: −1.804 eV per atom, from fcc Pb (space group Fm-3m), α-rhombohedral B (space group R-3m), orthorhombic S₈ (space group Fddd) and O₂ molecules.", "Magnetism: no moments.", "r²SCAN had relaxed the crystal to 14.73 Å³ per atom.", "Band gap (r²SCANh): 4.19 eV, indirect, from the zone-boundary point k = (0, 0.5, 0.5) to Γ. The least direct gap is 4.33 eV, at Γ. Spin–orbit coupling, which is left out, may narrow this gap. In our tests on 186 insulators with lead, pooled over methods from PBE and r²SCAN to hybrids and G₀W₀, it took 0.3 eV off the gap in the median, and up to 1.4. On this structure r²SCAN's gap is 3.52 eV, and its least direct gap is 3.63 eV. Here k is in the reciprocal axes of the conventional cell."]}, "run_times": {"this_calculation": ["The learned potential PET-MAD, first guess at the structure, which DFT may not use (68 atoms): 17 s on 4 vCPUs (Intel Xeon).", "r²SCAN single point, 2 runs (68 atoms): 33 s (40 k-points) and 42 s (12 k-points, spin-polarised) on 16 vCPUs.", "r²SCAN single point (68 atoms, 6 k-points): 20 s on 4 vCPUs (AMD EPYC).", "r²SCAN relaxation, 2 runs (68 atoms): 56 s (40 k-points, 2 steps) and 69 s (12 k-points, 10 steps) on 16 vCPUs.", "r²SCANh relaxation (68 atoms, 6 k-points, 9 steps): 2.5 min on 32 vCPUs (AMD EPYC).", "r²SCAN single point with band energies, 2 runs (68 atoms, 12 k-points): 48 s (bands at 25 k-points) and 50 s (bands at 49 k-points) on 16 vCPUs (AMD EPYC).", "r²SCANh single point (68 atoms, 6 k-points): 84 s on 32 vCPUs (AMD EPYC).", "Together these used 3.4 vCPU-hours."]}}